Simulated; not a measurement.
{"formula": "Fe4ZnC", "space_group": "C2/c", "property": "Bader charges", "method": {"name": "r²SCAN, with Bader's analysis of the density", "program": "our DFT code", "known_error": "In our tests on over 100 crystals, our DFT code's and VASP's mean charges of an element differed by 0.01 e in the median, and by about 0.3 e at most, in perchlorates, where our DFT code's match a calculation with all the electrons."}, "notes": ["Sites are numbered by element in the order of the structure's list, and are given only where an element's atoms differ by 0.05 e or more.", "A Bader charge is not an oxidation state: in a salt it's usually smaller, and in an alloy it also counts how the atoms share the space.", "Our own script averages the atoms' charges, and gives any maximum of the density on a bond between two like atoms of a non-metal or metalloid to those atoms.", "Electrons between the atoms, as in an electride, count as an atom's unless the density has a maximum there.", "The remaining notes are on the crystal's structure and ground state.", "r²SCAN puts the magnetic metals Cr, Fe and Co too low in energy beside many of their compounds, so one that has been made can seem unstable, most of all where that element is among its competing phases.", "r²SCAN can give a metal moments that are too large, or that the real one lacks, and can choose the wrong order."], "values": {"mean_charges_e": {"Fe": 0.34, "Zn": -0.03, "C": -1.32}, "charges_of_unlike_sites_e": {"Fe1": 0.24, "Fe2": 0.43}, "mean_basin_volumes_Å3": {"Fe": 11.1, "Zn": 12.9, "C": 8.8}}, "structure": {"cell": {"a": 11.842, "b": 4.66, "c": 4.981, "beta": 106.51}, "sites": [["Fe", "8f", 0.097, 0.0704, 0.9716], ["Fe", "8f", 0.1974, 0.3977, 0.6283], ["Zn", "4e", 0, 0.4259, 0.25], ["C", "4c", 0.25, 0.25, 0]], "relaxed_in": "r²SCAN", "starting_structure": "a calculated one from the Alexandria database"}, "ground_state": {"method": "r²SCAN", "program": "our DFT code", "energy_above_hull_meV_per_atom": 120, "magnetic_order": "ferromagnetic"}, "run_times": {"this_property": ["Our DFT code, r²SCAN single point with Bader charges (12 atoms, 768 k-points, spin-polarised): 77 s on 16 vCPUs (AMD EPYC)."]}}